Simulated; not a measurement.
{"property": "capture of carriers at a defect's level", "host": "zinc-blende GaP", "formula": "GaP", "space_group": "F-43m", "defect": "As on a site of Ga", "symbol": "As_Ga", "level": "(0/-1)", "series": ["Capture at the levels of As_Ga in zinc-blende GaP", "Capture at the (0/-1) level of As_Ga in zinc-blende GaP, alone and with a neighbouring defect", "Capture at the (0/-1) level of defects on a site of Ga in zinc-blende GaP", "Capture at the (0/-1) level of As on a cation's site, in several hosts"], "method": "Every value is calculated by DFT, and not measured, in our plane-wave PAW DFT code. Each is under its method's name: the screened hybrid HSE06; DD-r²SCAN, which is r²SCAN with a share of 1/ε∞ = 0.107 of unscreened exact exchange; the middle-range hybrid HISS; or plain r²SCAN, whose gap is too narrow. The cell has 216 sites, on r²SCAN's lattice, with one mean-value k-point and smooth cutoffs centred on 300 eV (HSE06 and HISS) and 390 eV (DD-r²SCAN and r²SCAN). Each charge's start came from a search of many sites, shapes and spins in r²SCAN and HSE06. HSE06 relaxed those starts. To find two states that a downhill path joins, one charge's structure is then given the other charge and relaxed. Each method relaxed both states at those spins, and followed each along the line through the minima, with closed shells kept unpolarised. Lower electronic states were searched for at both minima's structures, and not at the other points. The points take a looser SCF tolerance than the default, which moved a test's energy by under 0.2 meV. Where the carrier leaves its orbital on the defect, the difference of the two curves is extended as a straight line. Levels have Kumagai and Oba's correction (Phys. Rev. B 89, 195205), and count from that method's own band edges. The ions beyond the cell are added, as a second vibration that a point charge displaces, to the relaxation energies, Huang–Rhys factors, light, barriers and cross-sections. Cross-sections follow Alkauskas, Yan and Van de Walle (Phys. Rev. B 90, 075202), on each method's anharmonic curves. All take HSE06's electron–phonon coupling with the bands within 26 meV of the edge, uncorrected for the cell's charge, and a point charge's Sommerfeld factor at HSE06's harmonic mean mass. That analysis is by our own code. There is no spin–orbit coupling, dispersion term, vibrational entropy or narrowing of the gap by vibrations.", "lab_check": {"result": "This kind missed most of the marks that were set before it was compared with measurements. Only its levels passed. The figures are HSE06's, mostly for Si, Ge and GaN, and no gate oxide or silicon nitride was checked.", "levels": "Passed in HSE06 and DD-r²SCAN, and missed in the other two. 55 of 57 were found, and missed by 0.13 eV on average (10% of the gap), and by up to 0.67. DD-r²SCAN's missed by 0.13, HISS's by 0.18 and r²SCAN's by 0.28. Differences within a host missed by 0.14 eV, which is 90% of their mean size, though those over 0.2 eV had the right sign in 93% of pairs. The only three in oxides (Ga₂O₃ and ZnO) were all about 0.4 eV too shallow (34 to 71% of their depth). HSE06's gaps of GaN and AlN are 8% too narrow, and the other hybrids' 5 to 16% too wide. Oxides' gaps may be further off.", "relaxation_energies": "Missed. 20 were too large by 0.17 eV on average (53% of the measured mean), as an offset and not a factor, and the other hybrids' were larger still. In GaN about 0.07 eV of that comes from how the measured ones are defined. Changes within a host were good to 28%, and those over 0.1 eV had the right sign in 96% of pairs. Ten phonon energies were 37% too low, largely as they leave out the ions beyond the cell.", "light": "Missed. All 16 energies were too low, by 0.45 eV on average (17%; DD-r²SCAN's missed by 12% and HISS's by 11%) and by up to 1.3 in ZnO, though changes over 0.2 eV within a host all had the right sign. Ten widths in GaN were within 11% on average, but their order was unreliable.", "cross_sections": "Missed badly. 30 of 44 got a value. The 16 that release under three times their relaxation energy were off by a median factor of 10, and by up to 10⁵. The other 14 were off by a median factor of about 6,000, and by up to 10¹⁰ or more, nearly all too low, as were all 7 at attractive centres.", "barriers": "Missed. The cross-sections' own had a value for only 11, which missed by 0.02 eV on average, or as much as their size. Of the 16 classical barriers on the curves, 8 were under 0.1 eV, and the rest were 0.12 to 2.3 eV. So a high barrier or a small cross-section here doesn't show that the real capture is slow."}, "known_error": "A random sample, of 69 levels of 25 defects, was repeated in HSE06 in a cell about twice as large, at one k-point. In gaps over 2 eV the levels moved by 0.3% of the gap on average, the relaxation energies by 1.5% of their mean and the barriers by 5% of theirs. In narrower gaps those were 1.3%, 7% and 27%, the last mostly in a few cases. Cross-sections typically moved under twofold, but at worst by over 10⁵ (in Ge). By the later, fuller set of those repeats, about one in nine distances between the minima, and one in seven Huang–Rhys factors, moved by 10% or more. Searching 26 crossings in all coordinates changed their barriers by about 20% of their mean, and lowered 5 by over 0.1 eV. In a small cell, VASP's HSE06 repeated 172 sums of the two relaxation energies to 0.3% of their mean in the wider gaps, and to 0.5% in the narrower. In one more it ended in another electronic state, and was 55% higher. A barrier that rests on an extended curve is rough. Searching 47 defects again, with three times the random moves, found a state that was over 0.1 eV lower at 5 of their 154 stable charges (3%), all in oxides.", "definitions": "Q is the mass-weighted distance along the straight line from the higher charge's minimum (x = 0) to the lower's (x = 1). A charge's relaxation energy is its energy at the other's structure above its own minimum. Its phonon energy is from the cell's curvature along Q about that minimum, and its Huang–Rhys factor counts the phonons in its relaxation. A barrier on the curves is the least classical energy at which the two states meet, with the carrier at its band's edge. Tunnelling or a crossing off the line can make a real activation energy far lower, and a repulsive centre's field adds to it. Marcus's is (released − λ)²/4λ, for the mean relaxation energy λ, where the two are within twofold. A capture is inverted if it releases more than the final charge's relaxation energy. Light's energies are vertical ones, between the level and that band's edge. They're given where they lie in the gap and both charges keep the carrier on the defect, and don't show that it glows. A width is at half height, for a Gaussian. It takes one vibration along the line for all those in the cell, and so is narrower than they would give wherever soft and stiff ones both take part. A cross-section is for direct capture by many phonons alone, into one final structure, and is the coefficient over √(3kT/m), with the density-of-states mass. It leaves out capture through excited or hydrogen-like states, other vibrations, Auger capture and light, so a real one can be far larger. The carrier is taken to be in its band, though many oxides trap holes by themselves. A host's atom between the sites, with an empty site beside it, has sometimes just swung aside by about 1 Å, with its bonds whole. A small v is a vacancy.", "notes_with_values_in_HSE06_unless_they_name_another_method": ["Some of these results are doubtful; see the notes after them."], "band_gap_eV": {"HSE06": 2.26, "DD-r²SCAN": 2.35, "HISS": 2.54, "r²SCAN": 1.85}, "level_above_valence_band_eV": {"HSE06": 2.14, "DD-r²SCAN": 2.12, "HISS": 2.37, "r²SCAN": 1.83}, "distance_between_the_minima_u½Å": {"HSE06": 5.19, "DD-r²SCAN": 5.05, "HISS": 4.6, "r²SCAN": 4.85}, "longest_move_of_an_atom_Å": {"HSE06": 0.55, "DD-r²SCAN": 0.54, "HISS": 0.5, "r²SCAN": 0.51}, "part_of_each_relaxation_energy_from_ions_beyond_the_cell_eV": 0.02, "states": [{"charge": 0, "net_spin_μB": 0, "structure_in_HSE06": "One As lies on a 4-fold site of Ga, with 4 P at 2.46 to 2.51 Å.", "relaxation_energy_eV": {"HSE06": 0.64, "DD-r²SCAN": 0.67, "HISS": 0.72, "r²SCAN": 0.6}, "phonon_energy_meV": {"HSE06": 17, "DD-r²SCAN": 17, "HISS": 19, "r²SCAN": 17}, "Huang_Rhys_factor": {"HSE06": 37.0, "DD-r²SCAN": 38.0, "HISS": 37.0, "r²SCAN": 35.0}}, {"charge": -1, "net_spin_μB": 1, "structure_in_HSE06": "One As lies 0.59 Å from a 4-fold site of Ga, with 4 P at 2.46 to 2.81 Å.", "relaxation_is_a_rough_one_from_an_extended_curve_in": "HSE06, DD-r²SCAN, HISS and r²SCAN", "relaxation_energy_eV": {"HSE06": 0.46, "DD-r²SCAN": 0.42, "HISS": 0.47, "r²SCAN": 0.38}, "phonon_energy_meV": {"HSE06": 8, "DD-r²SCAN": 9, "HISS": 11, "r²SCAN": 9}, "Huang_Rhys_factor": {"HSE06": 53.0, "DD-r²SCAN": 43.0, "HISS": 40.0, "r²SCAN": 40.0}}], "electron_capture": {"reaction": "As_Ga(0) + e⁻ → As_Ga(-1)", "centre": "neutral", "energy_released_eV": {"HSE06": 0.12, "DD-r²SCAN": 0.23, "HISS": 0.17, "r²SCAN": 0.01}, "barrier_rests_on_an_extended_curve_in": "HSE06 and r²SCAN", "barrier_on_the_curves_eV": {"HSE06": 0.08, "DD-r²SCAN": 0.04, "HISS": 0.07}, "Marcus's_barrier_eV": {"HSE06": 0.09, "DD-r²SCAN": 0.05, "HISS": 0.07, "r²SCAN": 0.12}, "absorbed_light_that_frees_the_carrier_eV": {"HSE06": 0.76, "DD-r²SCAN": 0.9, "HISS": 0.9, "r²SCAN": 0.62}, "doubts_on_the_cross_section": "The coupling was taken at a minimum beyond the stretch over which the curves follow one orbital, so it may be another orbital's.", "direct_multiphonon_cross_section_at_300_K_cm²": {"HSE06": 7.4e-16, "DD-r²SCAN": 5.9e-15, "HISS": 7.7e-16, "r²SCAN": 1.7e-16}, "its_range_among_the_hybrids_in_decades": 0.9, "in_HSE06": {"coupling_eV_per_u½Å": 0.014, "coupling_taken_at": "As_Ga(-1)", "Sommerfeld_factor_at_300_K": 1.0, "coefficient_at_300_K_cm³_per_s": 1.4e-08, "cross_section_cm²": {"150 K": 8.9e-17, "450 K": 1.3e-15}, "its_activation_energy_near_300_K_eV": 0.05}}, "hole_capture": {"reaction": "As_Ga(-1) + h⁺ → As_Ga(0)", "centre": "attractive", "energy_released_eV": {"HSE06": 2.14, "DD-r²SCAN": 2.12, "HISS": 2.37, "r²SCAN": 1.83}, "barrier_on_the_curves_eV": {"HSE06": "not found, as the level stops moving", "DD-r²SCAN": "not found, as the level stops moving", "HISS": "not found, as the level stops moving", "r²SCAN": "not found, as the level stops moving"}, "Marcus's_barrier_eV": {"HSE06": 1.14, "DD-r²SCAN": 1.15, "HISS": 1.32, "r²SCAN": 0.92}, "emitted_light_eV": {"HSE06": 1.5, "DD-r²SCAN": 1.46, "HISS": 1.65, "r²SCAN": 1.23}, "its_width_at_0_K_eV": {"HISS": 0.21}, "no_cross_section": "The curves give none."}, "agreement_between_methods": {"the_level_lies": {"in the gap's upper half": "HSE06, DD-r²SCAN, HISS and r²SCAN"}, "the_electron's_capture_is": {"not inverted": "HSE06, DD-r²SCAN, HISS and r²SCAN"}, "the_hole's_capture_is": {"inverted": "HSE06, DD-r²SCAN, HISS and r²SCAN"}, "range_of_λ_among_the_hybrids_as_percent_of_its_mean": 9}, "atoms_in_HSE06": {"orbital_that_takes_the_carrier": "By Löwdin's projections at x = 0.4 and one k-point, which can make like atoms differ, it has 30% on As1 (mostly p) and 20% on P1 (mostly p), and 8% on the half of the atoms that is furthest from the defect.", "bonds_and_near_distances_that_change_most_Å_from_0_to_-1": ["P1–As1 2.462 → 2.811", "P4–As1 2.512 → 2.465", "P3–As1 2.509 → 2.464", "P2–As1 2.506 → 2.465", "Ga1–P1 2.363 → 2.338", "Ga2–P1 2.362 → 2.338"], "columns": "atom | place at x = 0, in Å from the defect's middle | move to x = 1, in Å | moments at x = 0 and 1, in μB | Bader charges likewise", "nearest_atoms": ["As1 | 0.00 0.00 0.00 | 0.32 -0.32 0.32 | 0.00 0.39 | 0.44 0.28", "P1 | -1.42 1.42 -1.42 | 0.11 -0.11 0.12 | 0.00 0.18 | -0.83 -0.84", "P2 | 1.42 -1.42 -1.50 | 0.03 -0.03 -0.06 | 0.00 0.02 | -0.85 -0.87", "P3 | -1.50 -1.42 1.42 | -0.06 -0.02 0.03 | 0.00 0.03 | -0.86 -0.87", "P4 | 1.42 1.51 1.42 | 0.02 0.05 0.03 | 0.00 0.02 | -0.86 -0.87", "Ga1 | -2.76 2.75 0.00 | 0.05 -0.05 -0.06 | 0.00 0.02 | 0.97 0.96", "Ga2 | 0.00 2.76 -2.76 | -0.06 -0.05 0.05 | 0.00 0.02 | 0.97 0.96", "Ga3 | -2.76 0.00 -2.76 | 0.05 0.06 0.05 | 0.00 0.02 | 0.97 0.96"]}, "curves_in_HSE06": {"columns": "x | Q in u½Å | the cell's energy in eV above its own minimum, of As_Ga(0) | of As_Ga(-1). Brackets mark a point that the curve leaves out, as one charge's electrons are changing their state there or before it, and a dash one that wasn't obtained.", "points": ["-1.55 | -8.05 | 2.673 | –", "-1.18 | -6.11 | 1.431 | –", "-0.79 | -4.08 | 0.610 | –", "-0.39 | -2.05 | 0.150 | (0.406)", "0.00 | 0.00 | 0.000 | (0.305)", "0.20 | 1.04 | 0.036 | (0.227)", "0.40 | 2.08 | 0.140 | 0.130", "0.60 | 3.12 | 0.297 | 0.054", "0.80 | 4.15 | 0.475 | 0.012", "1.00 | 5.19 | (0.618) | 0.000", "1.55 | 8.04 | (0.805) | 0.068", "2.10 | 10.89 | (1.206) | 0.465", "2.65 | 13.74 | – | 1.443", "3.07 | 15.92 | – | 2.570"]}, "host_crystal": {"primitive_cell_Å": ["2.7260 -2.7260 0.0000", "-2.7260 0.0000 -2.7260", "2.7260 2.7260 0.0000"], "supercell_matrix": [[-3, -6, -3], [-3, 0, 3], [-3, 0, -3]], "nearest_image_Å": 16.4, "means_over_directions_in_r²SCAN": {"optical_permittivity": 9.38, "static_permittivity": 11.4, "mean_longitudinal_optical_phonon_meV": 49}, "masses_of_one_band_and_valley_in_HSE06": {"electron": {"density_of_states": 0.38, "harmonic_mean": 0.3}, "hole": {"density_of_states": 0.66, "harmonic_mean": 0.23}}}, "notes_on_the_results": {"notes_with_values_in_HSE06_unless_they_name_another_method": ["When the lowest As_Ga(-1) was given a hole, it relaxed to a state 0.29 eV above the lowest As_Ga(0).", "In HSE06, DD-r²SCAN, HISS and r²SCAN the level stops moving along the line before it reaches the valence band. An excited state, which an extended curve may follow, or other motions could still take it there, so this doesn't show that holes are captured slowly.", "In HSE06, DD-r²SCAN and r²SCAN the curves leave out one or more points at or between the minima, from where the energy or slope breaks from their trend, so barriers beyond that are less sure.", "In this host bonds that should be equal can come out slightly unequal. "]}, "run_times": ["HSE06 relaxation and search for lower electronic states in our DFT code, 4 runs (216 atoms): 28 to 41 s each on one H100.", "HSE06 in our DFT code: both charges' relaxations, the points of both curves, and the searches for lower electronic states (216 atoms): 304 s on one H100.", "HSE06 relaxation of the perfect supercell, and band edges in the primitive cell, in our DFT code (216 atoms): 12 s on one H100.", "HSE06 electron–phonon couplings with the band edges in our DFT code (216 atoms): 176 s on one H100.", "DD-r²SCAN in our DFT code: both charges' relaxations, the points of both curves, and the searches for lower electronic states (216 atoms): 400 s on one H100.", "DD-r²SCAN relaxation of the perfect supercell, and band edges in the primitive cell, in our DFT code (216 atoms): 14 s on one H100.", "HISS in our DFT code: both charges' relaxations, the points of both curves, and the searches for lower electronic states (216 atoms): 347 s on one H100.", "HISS relaxation of the perfect supercell, and band edges in the primitive cell, in our DFT code (216 atoms): 26 s on one H100.", "r²SCAN in our DFT code: both charges' relaxations, the points of both curves, and the searches for lower electronic states (216 atoms): 2,230 s on 32 vCPUs (AMD EPYC 9755).", "r²SCAN relaxation of the perfect supercell, and band edges in the primitive cell, in our DFT code (216 atoms): 40 s on 32 vCPUs (AMD EPYC 9755)."]}